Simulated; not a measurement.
{"formula": "UO(P2O7)", "space_group": "C2/m", "property": "band gap", "method": {"name": "HSE06, without phonons or spin–orbit coupling, but for the values that name the coupling", "program": "dft", "known_error": "In our three tests on gaps that end in an empty f level, HSE06 without spin–orbit coupling lay 0 to 1.1 eV above the measured optical gap."}, "notes": ["The change that spin–orbit coupling makes to the gap is from HSE06 made self-consistent with it.", "Coordinates of k are in the reciprocal axes of the conventional cell."], "values": {"band_gap_eV": 3.04, "gap_type": "direct", "valence_top_at": "zone-boundary point k = (1, 0, 0)", "conduction_bottom_at": "zone-boundary point k = (1, 0, 0)", "least_direct_gap_eV": 3.04, "band_gap_with_spin_orbit_eV": 2.87, "gap_type_with_spin_orbit": "indirect, but nearly direct", "least_direct_gap_with_spin_orbit_eV": 2.89}, "structure": {"cell": {"a": 15.007, "b": 5.751, "c": 7.148, "beta": 102.56}, "sites": [["U", "4i", 0.1059, 0, 0.2846], ["P", "4i", 0.3386, 0, 0.9662], ["P", "4i", 0.3533, 0, 0.3912], ["O", "4i", -0.0154, 0, 0.23], ["O", "4i", 0.247, 0, 0.3573], ["O", "4i", 0.2385, 0, 0.9147], ["O", "4i", 0.3811, 0, 0.1944], ["O", "8j", 0.1131, 0.2874, 0.0995], ["O", "8j", 0.1101, 0.2805, 0.504]], "relaxed_in": "r²SCAN+rVV10", "starting_structure": "a guess, made by putting other elements into another crystal's structure, and relaxing or resizing it with learned potentials"}, "ground_state": {"method": "r²SCAN+rVV10", "program": "dft", "energy_above_hull_meV_per_atom": 9, "band_gap_eV": 1.57, "band_gap_with_spin_orbit_eV": 1.45, "magnetic_order": "none"}, "notes_on_the_results": {"notes": ["The valence bands are as high at the zone-boundary point k = (1, 0, −0.5), to within 0.01 eV."]}, "run_times": {"this_property": ["HSE06 single point with band energies, 2 runs (22 atoms, bands at 3 k-points): 92 s (15 k-points) and 1.8 min (36 k-points) on 16 vCPUs (Intel Xeon).", "HSE06+SOC single point with band energies (22 atoms, 15 k-points, bands at 3 k-points): 6.8 min on 16 vCPUs (Intel Xeon).", "Together these used 2.7 vCPU-hours."]}}